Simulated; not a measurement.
{"formula": "Ba4Y2Cu5FeO14", "space_group": "Cmmm", "property": "relaxed structure and formation energy", "method": {"name": "r²SCAN", "program": "dft", "known_error": "On oxides and halides in our tests, it missed measured formation enthalpies by 0.07 eV per atom and volumes by 1% on average. Its competing phases and elements may have used any of our builds. Put on one zero, their energies agreed within 0.13 meV per atom in nine of ten, but about one magnetic run in fifty ended in another state."}, "notes": ["A learned potential took the relaxation's first steps, and DFT finished it. No distortion of lower symmetry was looked for, except any that an order of spins or orbitals brings, so the crystal may be unstable against one.", "The hull is built from a list of measured and predicted phases of these elements, in the same method. Most of those were relaxed by a learned potential and then loosely by DFT, which in a few left the potential's cell as it was.", "In our tests the cohesive energies of 22 transition metals missed by 0.4 eV per atom on average, and a compound carries its elements' errors in proportion.", "The states at the Fermi level are averaged over about 0.1 eV.", "A label such as Cu1 counts that element's sites, in the structure's order.", "r²SCAN binds monovalent Cu in oxides too weakly against divalent Cu and the metal, by about 0.1 eV for each Cu atom in our test against measurement. So it makes Cu₂O unstable against CuO and Cu, though the real one is stable.", "Without a U, r²SCAN can turn an insulating oxide or halide with moments into a metal.", "r²SCAN can give a metal moments that are too large, or that the real one lacks, and can choose the wrong order."], "values": {"formation_energy_eV_per_atom": -2.145, "energy_above_hull_meV_per_atom": 21, "cohesive_energy_eV_per_atom": 5.23, "band_gap_eV": 0.0, "states_at_fermi_level_per_eV_per_atom": 0.14, "unenhanced_sommerfeld_coefficient_mJ_per_K2_per_mol_of_atoms": 0.33, "density_g_per_cm3": 6.36, "volume_Å3_per_atom": 13.3, "magnetic_order": "antiferromagnetic", "kind_of_order_is_decided_in_this_method": true, "net_moment_μB_per_formula_unit": 0.0, "dimensions_of_bonding": 3, "is_polar": false, "nearest_neighbours_Å": {"Fe–O": 1.8, "Cu–O": 1.86, "Y–O": 2.39, "Ba–O": 2.73}, "neighbours": {"Ba": "10 O at 2.73 to 2.97 Å", "Y": "8 O (4 at 2.39 and 4 at 2.40 Å) [YO₈ cube]", "Cu1": "4 O (2 at 1.86 and 2 at 1.95 Å) [CuO₄ square]", "Cu2 and Cu3": "5 O (4 at 1.93 to 1.95 and 1 at 2.32 to 2.41 Å) [CuO₅ square pyramid]", "Fe": "4 O (2 at 1.80 and 2 at 1.91 Å) [FeO₄ square]", "O1": "1 Fe at 1.91 Å, 1 Cu at 1.95 Å (Fe–O–Cu 180°) and 4 Ba at 2.90 Å", "O2, O3 and O6": "2 Cu at 1.93 to 1.95 Å (166 to 168° apart), 2 Y at 2.39 to 2.40 Å and 2 Ba at 2.96 to 2.97 Å", "O4": "1 Fe at 1.80 Å, 1 Cu at 2.41 Å (Fe–O–Cu 180°) and 4 Ba at 2.75 Å", "O5": "2 Cu at 1.86 and 2.32 Å (180° apart) and 4 Ba at 2.73 Å"}, "shortest_distances_of_other_pairs_Å": {"Y–Cu": 3.17, "Cu–Cu": 3.31, "Ba–Cu": 3.37, "Ba–Fe": 3.48, "Ba–Y": 3.68, "Ba–Ba": 3.84, "Y–Y": 3.84, "Fe–Fe": 3.84, "Cu–Fe": 3.85}, "lowest_mixture_of_other_formulas": [{"formula": "Ba2YCu4O8", "space_group": "Cmmm", "share_of_atoms": 0.385, "formation_energy_eV_per_atom": -1.899, "structure_is_from": "the Materials Project"}, {"formula": "Ba2YCu3O6", "space_group": "P4/mmm", "share_of_atoms": 0.308, "formation_energy_eV_per_atom": -2.131, "structure_is_from": "the Materials Project"}, {"formula": "BaFeO3", "space_group": "R3m", "share_of_atoms": 0.192, "formation_energy_eV_per_atom": -2.263}, {"formula": "BaY2CuO5", "space_group": "Pnma", "share_of_atoms": 0.115, "formation_energy_eV_per_atom": -2.987, "structure_is_from": "the Materials Project"}], "energy_above_that_mixture_meV_per_atom": 21}, "structure": {"cell": {"a": 7.703, "b": 23.408, "c": 3.837}, "sites": [["Ba", "8p", 0.2491, 0.4073, 0], ["Y", "4e", 0.25, 0.25, 0], ["Cu", "2c", 0.5, 0, 0.5], ["Cu", "4j", 0, 0.1802, 0.5], ["Cu", "4j", 0, 0.3216, 0.5], ["Fe", "2d", 0, 0, 0.5], ["O", "4h", 0.2473, 0, 0.5], ["O", "4i", 0, 0.189, 0], ["O", "4i", 0, 0.3112, 0], ["O", "4j", 0, 0.0771, 0.5], ["O", "4j", 0, 0.4207, 0.5], ["O", "8q", 0.2495, 0.1892, 0.5]], "relaxed_in": "r²SCAN", "before_relaxation": {"source": "a calculated one from the Alexandria database", "space_group": "Cmmm", "cell": {"a": 7.823, "b": 23.869, "c": 3.853}, "sites": [["Ba", "8p", 0.2484, 0.4075, 0], ["Y", "4e", 0.25, 0.25, 0], ["Cu", "2c", 0.5, 0, 0.5], ["Cu", "4j", 0, 0.1787, 0.5], ["Cu", "4j", 0, 0.3221, 0.5], ["Fe", "2d", 0, 0, 0.5], ["O", "4h", 0.2511, 0, 0.5], ["O", "4i", 0, 0.1904, 0], ["O", "4i", 0, 0.3104, 0], ["O", "4j", 0, 0.0784, 0.5], ["O", "4j", 0, 0.421, 0.5], ["O", "8q", 0.25, 0.1896, 0.5]]}}, "notes_on_the_results": {"notes": ["Through its 10 O, Ba shares faces with 4 Ba, 1 Y and 4 Cu, edges with 1 Ba, 2 Cu and 2 Fe, and corners with 6 Ba and 4 Y. Through its 8 O, Y shares faces with 2 Ba, edges with 4 Y and 8 Cu, and corners with 8 Ba. Through its 4 O, Cu1 shares edges with 8 Ba, and corners with 2 Cu (Cu–O–Cu 180°) and 2 Fe. Through its 5 O, Cu2 shares faces with 4 Ba, edges with 4 Y, and corners with 4 Cu (Cu–O–Cu 166 to 168°) and 1 Fe. Through its 5 O, Cu3 shares faces with 4 Ba, edges with 4 Y, and corners with 5 Cu (Cu–O–Cu 166 to 180°). Through its 4 O, Fe shares edges with 8 Ba, and corners with 4 Cu.", "The formation energy is relative to bcc Ba, hcp Y (ferromagnetic in r²SCAN, unlike the real metal; the moments lower that metal by about 40 meV per Y atom), fcc Cu, ferromagnetic bcc Fe and O₂ molecules.", "No other structure of this formula was found to lie lower."]}, "run_times": {"relaxation_and_ground_state": ["The learned potential PET-OMat, first guess at the structure, which DFT may not use (26 atoms): 12 s on 4 vCPUs (AMD EPYC).", "r²SCAN single point, 2 runs (26 atoms): 13 s (72 k-points, light settings) and 19 s (24 k-points, spin-polarised) on 4 vCPUs (AMD EPYC).", "r²SCAN single point, 51 runs (spin-polarised): from 10 s (26 atoms, 72 k-points, light settings) to 2.2 min (52 atoms, 36 k-points, light settings) on 16 vCPUs, summing to 30 min.", "r²SCAN relaxation, 3 runs (spin-polarised): from 59 s (52 atoms, 75 k-points, 6 steps) to 1.9 min (52 atoms, 160 k-points, 5 steps) on 16 vCPUs, summing to 4.3 min.", "r²SCAN single point with band energies (52 atoms, 160 k-points, bands at 62 k-points, spin-polarised): 4.3 min on 16 vCPUs (Intel Xeon).", "Together these used 10 vCPU-hours."]}}